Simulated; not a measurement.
{"property": "adsorption energy", "adsorbate": "HCl", "adsorbate_name": "hydrogen chloride", "adsorbate_formula": "HCl", "surface": "bare Pt(111)", "series": ["Adsorption of the hydrides of Si, P, S and Cl on bare Pt(111), changing the element", "Adsorption of the hydrogen halides on bare Pt(111), changing the halogen", "Adsorption of chlorinating gases on bare Pt(111), changing the gas", "Adsorption of HCl on the close-packed faces of bare metals, changing the metal"], "definition": "The energy of the slab with one adsorbate, less those of the relaxed clean slab and the free adsorbate, so that a negative one means binding. It has no zero-point, thermal or spin–orbit term.", "method": "Plane-wave PAW DFT, with a dipole correction and Gaussian smearing of 0.2 eV, extrapolated to none. r²SCAN+rVV10 relaxed the slabs at a cutoff of 570 eV with a Γ-centred 3×3 mesh. rev-vdW-DF2, vdW-DF2 and RPBE each relaxed the lowest structure and its references again, with no search of its own (so a looser form may be lower in it) and with the slab scaled to its own lattice, at 510 eV (570 for vdW-DF2). The free adsorbate is in a box, at Γ with 0.01 eV of smearing. The DFT code's cutoffs are the middle of a smooth edge, and its single points have its search for lower electronic states. The slab's runs have no spin.", "slab": "The slab was cut from the bulk crystal, with 4 atomic layers. The lowest 2 are held at the bulk's places. Its cell has 64 Pt, and one adsorbate on one side, which is 0.94 per nm².", "search": "The learned potential PET-MAD with D3 and another learned potential proposed poses from 208 starts and 24 further moves. DFT took a few steps in 12 trials, and went on to relax 7. The search was for the whole molecule, and didn't look for its reactions, whose products may lie much lower. Starts were put in contact, so a barrier may lie between the gas and a structure here.", "known_errors": "Against 16 measured energies of NH₃ and small organic molecules on Cu, Ag, Au and Pt, r²SCAN+rVV10 failed our check. It missed them by 0.22 eV on average (31% of their mean), always binding too strongly, and changes between like cases by 0.22 eV (42%). The other methods' errors in the energies were 11% in rev-vdW-DF2, 34% in vdW-DF2 and 55% in RPBE (4 cases). None of those adsorbates had Cl. Against the RPA on its own structures, on Cu, Ru, Mo and TiN, r²SCAN+rVV10 bound molecules more strongly by 0.42 eV on average (44%, in 38 cases), and atoms and radicals by 0.45 eV (12%, in 17). rev-vdW-DF2 did so by 21% and 13%. In 70 random cases, two searches that were at least as thorough as this one differed by over 0.05 eV in five (by up to 1.2 eV, or about 50%), and in a sixth only one of them found a minimum with the molecule whole. So a lower structure is missed in a few per cent or more. In 25 cases, 1.3 to 2 times the area moved the energy by 0.02 eV on average (1%), and 0.19 at most. On ten metallic faces two more held layers moved CO's and O's energies by 0.06 eV on average (2%), and by 0.13 at most.", "notes": ["The energies here count from the unsheared slab, with the crystal's own stacking."], "adsorption_energy_eV": {"r²SCAN+rVV10": -0.35, "rev-vdW-DF2": -0.26, "vdW-DF2": -0.2, "RPBE": -0.02}, "agreement": "The 4 functionals agree on the sign. They span 0.33 eV, or 94% of r²SCAN+rVV10's value.", "lower_product_from_another_start": {"about": "So in r²SCAN+rVV10 the whole adsorbate is at best metastable. The barrier to this wasn't calculated and may be high, and other products may lie lower.", "binding": "It is split into Cl (bonded to the surface's Pt) and H (bonded to the surface's Pt). Within the adsorbate 1 Cl–H bond opened.", "energy_from_the_same_zero_eV": {"r²SCAN+rVV10": -1.29, "rev-vdW-DF2": -1.02, "vdW-DF2": -0.74, "RPBE": -0.42}}, "in_r²SCAN+rVV10": {"geometry": {"about": "A bond here is a distance within 0.4 Å of the sum of two covalent radii, or 0.3 Å with H.", "binding": "Its Cl is bonded to 1 Pt of the surface.", "bonds_to_the_surface": {"adsorbate Cl to surface Pt": {"ang": [2.76], "bond_index_ICOBI": [0.11]}}, "height_of_its_lowest_Cl_over_the_outermost_Pt_ang": 2.77, "its_most_changed_bonds_free_and_adsorbed_ang": {"Cl–H": [[1.278, 1.298]]}, "largest_move_in_the_slab_but_for_H_ang": {"Pt": 0.04}, "shortest_distance_to_its_periodic_images_ang": 9.86}, "parts_of_the_energy_eV": {"straining_the_slab": 0.01, "straining_the_adsorbate": 0.01, "joining_the_two_in_those_shapes": -0.37}, "rVV10's_term_within_the_whole_eV": -0.18, "bader_charges_e": {"net_on_the_adsorbate's_atoms": 0.07, "at_its_closest_bonds_before_and_after": {"adsorbate Cl": [-0.29, -0.26], "surface Pt": [-0.05, 0.01]}}, "dipole_of_the_free_adsorbate_debye": 1.12, "work_function_clean_and_covered_eV": [5.82, 5.55], "d_band_centre_of_the_clean_site_from_the_fermi_level_eV": {"Pt": -2.36}, "vibrations": {"about": "Harmonic and unscaled. The slab is fixed but for atoms bonded to the adsorbate (unless 6.5 or more times as heavy as their partner), so some modes are partly the slab's. The zero-point change is with all of it fixed. The adsorbed list has only modes with over 12% of their kinetic energy on the adsorbate. Modes against the surface are rough, and those under 100 cm⁻¹ aren't listed.", "free_per_cm": [2974], "adsorbed_per_cm": [2700, 308, 142], "change_of_zero_point_energy_on_adsorption_eV": 0.02}, "structure": {"about": "In Å, from the slab's nearest atom, with z along the outward normal.", "cell_ang": [[11.102, 0.0, 0.0], [-5.551, 9.615, 0.0], [0.0, 0.0, 24.0]], "adsorbate": ["Cl 1.25 2.16 2.77", "H 0.62 1.08 2.42"], "nearest_atoms_of_the_slab": ["Pt 0.00 0.00 0.00", "Pt 1.40 2.42 0.02", "Pt -1.39 2.41 -0.01", "Pt 2.79 0.00 -0.01", "Pt 4.19 2.41 -0.01", "Pt 0.00 4.83 -0.01", "Pt 2.79 4.83 -0.01", "Pt -2.77 0.01 0.00", "Pt 1.39 -2.39 0.00", "Pt -1.38 -2.39 0.00"]}}, "as_the_other_functionals_relaxed_it": {"rev-vdW-DF2": {"lattice_longer_by_percent": 0.7, "binding": "Its Cl is near enough to the surface's Pt for a long or partial bond.", "distance_from_its_Cl_to_Pt_ang": 2.83}, "vdW-DF2": {"lattice_longer_by_percent": 4.9, "binding": "No atom of it is within bonding distance of the surface, and it has no ordinary hydrogen bond.", "distance_from_its_H_to_Pt_ang": 2.78}, "RPBE": {"lattice_longer_by_percent": 1.7, "binding": "No atom of it is within bonding distance of the surface, and it has no ordinary hydrogen bond.", "distance_from_its_H_to_Pt_ang": 3.42}}, "orbital_levels_from_the_vacuum_eV": {"about": "An empty level within 1.2 eV of the vacuum is left out.", "r²SCAN+rVV10": {"free_adsorbate": {"highest_filled": -8.34}}}, "runs_below": "They are those on the slab with its adsorbate, and any that ran out of memory. The references' had like inputs, and are left out with their warnings. The first steps were stopped after six on purpose, which the DFT code can call a failure.", "run_times": ["relaxations with a learned potential, and not DFT (66 atoms): 10 s on one shared H100.", "search for poses with the learned potential PET-MAD-S 1.6.0 and D3 (66 atoms): 634 s on 16 vCPUs (AMD EPYC).", "r²SCAN+rVV10 first steps from several poses in the DFT code, 4 runs (66 atoms): 739 to 1,876 s each on 8 vCPUs (AMD EPYC).", "r²SCAN+rVV10 relaxation, 7 runs (66 atoms): 340 to 1,604 s each on 8 vCPUs (AMD EPYC).", "r²SCAN+rVV10 forces at displaced structures, for vibrations, in the DFT code (66 atoms): 3,168 s on 8 vCPUs (AMD EPYC).", "r²SCAN+rVV10 single point, 2 runs (66 atoms): 487 to 842 s each on 8 vCPUs (AMD EPYC).", "rev-vdW-DF2 relaxation, 2 runs (66 atoms): 222 to 346 s each on 8 vCPUs (AMD EPYC, Intel Xeon).", "rev-vdW-DF2 single point, 2 runs (66 atoms): 114 to 146 s each on 8 vCPUs (AMD EPYC, Intel Xeon).", "vdW-DF2 relaxation, 2 runs (66 atoms): 325 to 884 s each on 8 vCPUs (AMD EPYC).", "vdW-DF2 single point, 2 runs (66 atoms): 112 s each on 8 vCPUs (AMD EPYC).", "RPBE relaxation, 2 runs (66 atoms): 210 to 932 s each on 8 vCPUs (AMD EPYC).", "RPBE single point, 2 runs (66 atoms): 105 to 121 s each on 8 vCPUs (AMD EPYC)."]}